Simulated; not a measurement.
{"formula": "WMo2Te2Se4", "space_group": "P3m1", "property": "electric field gradients and quadrupole couplings", "method": {"name": "r²SCAN+rVV10", "program": "dft", "known_error": "In our tests on 74 crystals, 83 quadrupole couplings of various elements lay typically 10% from the measured ones, and within 25% four times in five, though small ones can be far off."}, "notes": ["The gradients are for atoms at rest. Vzz is the tensor's principal value of largest size. A coupling is the size of eQVzz/h, for the isotope's tabulated quadrupole moment Q (Stone, IAEA, INDC(NDS)-0833, 2021). A site's number counts its element's sites in the structure's order.", "Spin–orbit coupling is left out, which can move the gradients at and beside W and Te. In our tests it moved some heavy elements' by next to nothing, and Bi's in Bi₂Se₃ by over half.", "We haven't compared a gradient at W with measurement, so the known error doesn't cover it.", "The remaining notes are on the crystal's structure and ground state.", "Without spin–orbit coupling, a narrow gap in r²SCAN+rVV10 of a compound of Sb, Te, Hg or Tl can be too wide as well as too narrow."], "structure": {"cell": {"a": 3.375, "c": 20.889}, "sites": [["W", "1a", 0, 0, 0], ["Mo", "1a", 0, 0, 0.3604], ["Mo", "1b", "1/3", "2/3", 0.689], ["Te", "1b", "1/3", "2/3", 0.2714], ["Te", "1b", "1/3", "2/3", 0.4494], ["Se", "1a", 0, 0, 0.6107], ["Se", "1a", 0, 0, 0.7673], ["Se", "1b", "1/3", "2/3", 0.0785], ["Se", "1b", "1/3", "2/3", 0.9215]], "relaxed_in": "r²SCAN+rVV10", "starting_structure": "a calculated one from the Alexandria database"}, "values": {"sites": {"W": {"Vzz_1e21_V_per_m2": -19.3, "asymmetry": 0.0}, "Mo1": {"Vzz_1e21_V_per_m2": -3.45, "asymmetry": 0.0, "Vzz_axis": "along c", "isotope": "95Mo", "quadrupole_coupling_size_MHz": 1.84, "highest_NQR_line_MHz": 0.551}, "Mo2": {"Vzz_1e21_V_per_m2": -8.11, "asymmetry": 0.0, "Vzz_axis": "along c", "isotope": "95Mo", "quadrupole_coupling_size_MHz": 4.31, "highest_NQR_line_MHz": 1.29}, "Te1": {"Vzz_1e21_V_per_m2": -20.0, "asymmetry": 0.0}, "Te2": {"Vzz_1e21_V_per_m2": -19.2, "asymmetry": 0.0}, "Se1": {"Vzz_1e21_V_per_m2": -10.7, "asymmetry": 0.0}, "Se2": {"Vzz_1e21_V_per_m2": -11.1, "asymmetry": 0.0}, "Se3": {"Vzz_1e21_V_per_m2": -10.0, "asymmetry": 0.0}, "Se4": {"Vzz_1e21_V_per_m2": -9.66, "asymmetry": 0.0}}}, "ground_state": {"method": "r²SCAN+rVV10", "program": "dft", "energy_above_hull_meV_per_atom": 39, "magnetic_order": "none"}, "notes_on_the_results": {"notes": ["By Löwdin's projections, Mo1's d orbitals hold 5.52 electrons, and dxy + dx²−y² − (dxz + dyz)/2 − dz² is +0.07, with z along the axis of Vzz; Mo2's d orbitals hold 5.21 electrons, and dxy + dx²−y² − (dxz + dyz)/2 − dz² is −0.02, with z along the axis of Vzz. These counts move charge from anions to cations, so they compare only between sites with like neighbours, and to about 0.03 electron. A positive imbalance makes Vzz more positive, but uneven p orbitals, which aren't counted, often outweigh it."]}, "run_times": {"this_property": ["r²SCAN+rVV10 single point with electric field gradients (9 atoms, 242 k-points): 33 s on 4 vCPUs (AMD EPYC).", "r²SCAN+rVV10 single point (9 atoms, 242 k-points): 29 s on 4 vCPUs (AMD EPYC).", "Together these used 4.1 vCPU-minutes."]}}